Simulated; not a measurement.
{"formula": "Sr3Ag2Fe2O5Se2", "space_group": "I4/mmm", "property": "orbital make-up of the electronic states", "method": {"name": "r²SCAN, with Löwdin's projections of the states", "program": "our DFT code", "known_error": "In our tests on 61 crystals, our DFT code and VASP agreed within 0.05 eV on a centre and 1 point on a share nine times in ten, but another choice of orbitals often changes a share by 10 to 60% of itself, and typically moves a centre by 0.1 eV, or by 0.3 for an early metal's d and 0.7 for a metal's p."}, "notes": ["Our DFT code projects the states on free atoms' orbitals, made orthogonal by Löwdin's method, and our own script averages over energy, so counts and shares are approximate.", "A shell's centre is the mean energy of the middle 80% of its filled states, over all its element's atoms, and its marks are the means around their 10% and 90% points. Its count includes its share of the bonds, so a formally empty shell has one too.", "What a shell has below the lowest energy that is counted, as in the 2s bands of N, O and F, is left out, so its count can be short.", "Energies are from the valence-band top, and states are counted down to −12 eV. A shell may have gaps between its marks, so its centre is a mean and needn't be a level. Weight in a distant band can pull a mark far out, and the centre too.", "The shares of the highest filled and the lowest empty state are means over any states that are degenerate with them. Those within 0.3 eV can differ, since a flatter band nearby can outweigh that state.", "The rest of the states lies in shells that aren't named, such as most elements' outer s, or in no orbital, as between the atoms. Most metals' empty p shells aren't projected on, so their neighbours' counts and shares take in part of that weight.", "The empty d shell of Sr is projected on for the shares, and not for the counts.", "The d shell of Sr is wide enough to take in part of the neighbours' states, so its weight in the filled states can be too high.", "These states are calculated without spin–orbit coupling, which would split Se 4p.", "The remaining notes are on the crystal's structure and ground state.", "r²SCAN can choose the wrong magnetic order, or give one to a crystal that really has none."], "caution": "The crystal's structure or ground state is in some doubt; see the notes after the results.", "structure": {"cell": {"a": 3.986, "c": 28.394}, "sites": [["Ag", "4d", 0, 0.5, 0.25], ["Sr", "2a", 0, 0, 0], ["Sr", "4e", 0, 0, 0.1296], ["Fe", "4e", 0, 0, 0.4345], ["O", "2b", 0, 0, 0.5], ["O", "8g", 0, 0.5, 0.074], ["Se", "4e", 0, 0, 0.3178]], "relaxed_in": "r²SCAN", "starting_structure": "a calculated one from the Open Quantum Materials Database"}, "values": {"filled_shells": {"Ag 4d": {"electrons_per_atom": 9.9, "centre_eV": -3.84, "lower_mark_eV": -5.0, "upper_mark_eV": -2.0}, "Fe 3d": {"electrons_per_atom": 5.8, "centre_eV": -4.51, "lower_mark_eV": -6.2, "upper_mark_eV": -1.5}, "O 2p": {"electrons_per_atom": 5.2, "centre_eV": -3.33, "lower_mark_eV": -5.9, "upper_mark_eV": -1.6}, "Se 4p": {"electrons_per_atom": 5.1, "centre_eV": -2.31, "lower_mark_eV": -4.8, "upper_mark_eV": -0.5}}, "shares_within_0.3_eV_of_the_valence_band_top_percent": {"Se 4p": 74, "Ag 4d": 15, "Sr 4d": 5, "O 2p": 3, "the rest": 2}, "shares_within_0.3_eV_of_the_conduction_band_bottom_percent": {"Fe 3d": 84, "O 2p": 13, "Sr 4d": 2, "the rest": 2}, "shares_of_the_highest_filled_state_percent": {"Se 4p": 78, "Ag 4d": 15, "Sr 4d": 3, "O 2p": 2, "the rest": 1}, "shares_of_the_lowest_empty_state_percent": {"Fe 3d": 88, "O 2p": 8, "Sr 4d": 2, "Se 4p": 1, "the rest": 1}}, "ground_state": {"method": "r²SCAN", "program": "our DFT code", "energy_above_hull_meV_per_atom": 0, "magnetic_order": "antiferromagnetic"}, "notes_on_the_results": {"notes": ["The remaining notes are on the crystal's structure and ground state.", "Without a U, the gap in r²SCAN of a compound with moments on an open d shell can be several times too narrow."]}, "run_times": {"this_property": ["Our DFT code, r²SCAN single point with density of states, 2 runs (28 atoms, 5×5×5 k-mesh, 10×10×10 k-mesh for the density of states, spin-polarised): 6.4 to 8.8 min each on 16 vCPUs (AMD EPYC).", "Of these, the runs added for the analysis of the shells (methods run: r²SCAN) used 2.3 vCPU-hours.", "Of these, the runs added for the analysis of the band edges (methods run: r²SCAN) used 1.7 vCPU-hours.", "A calculation may also rest on runs that weren't added for it."]}}